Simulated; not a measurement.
{"formula": "VMnPd4", "space_group": "Pmmm", "property": "relaxed structure and formation energy", "method": {"name": "r²SCAN", "program": "dft", "known_error": "On magnetic metals in our tests, it missed measured formation enthalpies by 0.08 eV per atom and volumes by 2% on average. Its competing phases and elements may have used any of our builds. Put on one zero, their energies agreed within 0.13 meV per atom in nine of ten, but about one magnetic run in fifty ended in another state."}, "notes": ["A learned potential took the relaxation's first steps, and DFT finished it. No distortion of lower symmetry was looked for, except any that an order of spins or orbitals brings, so the crystal may be unstable against one.", "The hull is built from a list of measured and predicted phases of these elements, in the same method. Most of those were relaxed by a learned potential and then loosely by DFT, which in a few left the potential's cell as it was.", "In our tests the cohesive energies of 22 transition metals missed by 0.4 eV per atom on average, and a compound carries its elements' errors in proportion.", "The states at the Fermi level are averaged over about 0.1 eV.", "A label such as Pd1 counts that element's sites, in the structure's order.", "The formation energy is relative to bcc V, antiferromagnetic δ-Mn (lower in r²SCAN than its usual form) and fcc Pd (ferromagnetic in r²SCAN, unlike the real metal; the moments lower that metal by about 10 meV per Pd atom).", "Our list of phases has no other structure of this formula, so none was compared.", "r²SCAN can give a metal moments that are too large, or that the real one lacks, and can choose the wrong order."], "caution": "Some of these results are doubtful; see the notes after them.", "structure": {"cell": {"a": 2.78, "b": 3.794, "c": 8.331}, "sites": [["V", "1a", 0, 0, 0], ["Mn", "1h", 0.5, 0.5, 0.5], ["Pd", "2q", 0, 0, 0.335], ["Pd", "2t", 0.5, 0.5, 0.161]], "relaxed_in": "r²SCAN", "before_relaxation": {"source": "a calculated one from the Alexandria database", "space_group": "Pmmm", "cell": {"a": 2.814, "b": 3.756, "c": 8.418}, "sites": [["V", "1a", 0, 0, 0], ["Mn", "1h", 0.5, 0.5, 0.5], ["Pd", "2q", 0, 0, 0.3354], ["Pd", "2t", 0.5, 0.5, 0.1595]]}}, "values": {"formation_energy_eV_per_atom": -0.351, "energy_above_hull_meV_per_atom": 33, "cohesive_energy_eV_per_atom": 4.4, "band_gap_eV": 0.0, "states_at_fermi_level_per_eV_per_atom": 0.6, "unenhanced_sommerfeld_coefficient_mJ_per_K2_per_mol_of_atoms": 1.43, "density_g_per_cm3": 10.04, "volume_Å3_per_atom": 14.65, "magnetic_order": "antiferromagnetic", "kind_of_order_is_decided_in_this_method": true, "net_moment_μB_per_formula_unit": 0.0, "dimensions_of_bonding": 3, "is_polar": false, "nearest_neighbours_Å": {"Pd–Pd": 2.68, "V–Pd": 2.71, "Mn–Pd": 2.72}, "neighbours": {"V": "10 Pd (8 at 2.71 and 2 at 2.79 Å) and 2 V at 2.78 Å [cuboctahedron]", "Mn": "10 Pd (8 at 2.72 and 2 at 2.82 Å) and 2 Mn at 2.78 Å [cuboctahedron]", "Pd1": "4 Mn at 2.72 Å, 7 Pd (1 at 2.75, 4 at 2.76 and 2 at 2.78 Å) and 1 V at 2.79 Å [cuboctahedron]", "Pd2": "7 Pd (1 at 2.68, 4 at 2.76 and 2 at 2.78 Å), 4 V at 2.71 Å and 1 Mn at 2.82 Å [cuboctahedron]"}, "lowest_mixture_of_other_formulas": [{"formula": "MnPd2", "space_group": "Pnma", "share_of_atoms": 0.5, "formation_energy_eV_per_atom": -0.454, "structure_is_from": "the Materials Project"}, {"formula": "VPd2", "space_group": "Immm", "share_of_atoms": 0.5, "formation_energy_eV_per_atom": -0.314, "structure_is_from": "the Materials Project"}], "energy_above_that_mixture_meV_per_atom": 33}, "notes_on_the_results": {"notes": ["In its magnetic order, a distortion shifts atoms by up to 0.03 Å, which is averaged out in the structure that is given."]}, "run_times": {"relaxation_and_ground_state": ["The learned potential PET-OMat, first guess at the structure, which DFT may not use (6 atoms): 11 s on 4 vCPUs (AMD EPYC).", "r²SCAN single point, 9 runs (6 atoms, spin-polarised): from 10 s (96 k-points) to 27 s (990 k-points) on 4 vCPUs (AMD EPYC), summing to 2.7 min.", "r²SCAN single point, 12 runs (spin-polarised): from 12 s (12 atoms, 252 k-points, light settings) to 39 s (24 atoms, 240 k-points) on 16 vCPUs (AMD EPYC), summing to 4.8 min.", "r²SCAN relaxation, with its SCF unconverged (6 atoms, 420 k-points, spin-polarised): 63 s on 16 vCPUs (AMD EPYC).", "r²SCAN relaxation (6 atoms, 420 k-points, spin-polarised, 6 steps): 3.6 min on 16 vCPUs (AMD EPYC).", "r²SCAN relaxation, 4 runs (spin-polarised): from 17 s (6 atoms, 990 k-points, 5 steps) to 62 s (24 atoms, 120 k-points, 5 steps) on 16 vCPUs (AMD EPYC), summing to 2.1 min.", "r²SCAN single point with band energies (24 atoms, 240 k-points, bands at 150 k-points, spin-polarised): 97 s on 16 vCPUs (AMD EPYC).", "Together these used 3.7 vCPU-hours."]}}